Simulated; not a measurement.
{"formula": "Cs2NiGeBr6", "space_group": "Fm-3m", "property": "band gap", "method": {"name": "HSE06, without phonons or spin–orbit coupling", "program": "dft", "known_error": "In our tests on 44 magnetic insulators of 3d metals, HSE06 missed the measured gap, mostly an edge of absorption, by 0.7 eV on average, and was usually too wide."}, "notes": ["Whether the gap is direct is judged in the zone of the magnetic cell, which is twice as large as the crystal's primitive cell and folds its bands.", "The remaining notes are on the crystal's structure and ground state.", "r²SCAN+U+rVV10 can choose the wrong magnetic order, or give one to a crystal that really has none."], "values": {"band_gap_eV": 2.2, "gap_type": "indirect", "least_direct_gap_eV": 2.38, "sizes_of_the_largest_moments_within_atomic_spheres_μB": {"Ni": 1.61}}, "structure": {"cell": {"a": 10.684}, "sites": [["Cs", "8c", 0.25, 0.25, 0.25], ["Ni", "4a", 0, 0, 0], ["Ge", "4b", 0.5, 0.5, 0.5], ["Br", "24e", 0.2414, 0, 0]], "relaxed_in": "r²SCAN+U+rVV10 (U = 2.4 eV on Ni)", "starting_structure": "a calculated one from the Open Quantum Materials Database"}, "ground_state": {"method": "r²SCAN+U+rVV10", "program": "dft", "energy_above_hull_meV_per_atom": 40, "band_gap_eV": 1.61, "magnetic_order": "antiferromagnetic"}, "run_times": {"this_property": ["HSE06 single point with band energies (20 atoms, 16 k-points, bands at 3 k-points, spin-polarised): 73 s on 16 vCPUs (Intel Xeon)."]}}